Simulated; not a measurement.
{"formula": "HfTaO3N", "space_group": "P2_1", "property": "relaxed structure and formation energy", "method": {"name": "r²SCAN", "program": "dft", "known_error": "On oxides and halides in our tests, it missed measured formation enthalpies by 0.07 eV per atom and volumes by 1% on average. Its competing phases and elements may have used any of our builds. Put on one zero, their energies agreed within 0.13 meV per atom in nine of ten, but about one magnetic run in fifty ended in another state."}, "notes": ["A learned potential took the relaxation's first steps, and DFT finished it. No distortion of lower symmetry was looked for, except any that an order of spins or orbitals brings, so the crystal may be unstable against one.", "The values with spin–orbit coupling rest on a further run, with no atom moved. All the others leave it out.", "The hull is built from a list of measured and predicted phases of these elements, in the same method. Most of those were relaxed by a learned potential and then loosely by DFT, which in a few left the potential's cell as it was.", "In our tests the cohesive energies of 22 transition metals missed by 0.4 eV per atom on average, and a compound carries its elements' errors in proportion.", "A label such as O1 counts that element's sites, in the structure's order.", "The formation energy is relative to hcp Hf, bcc Ta, O₂ molecules and N₂ molecules.", "The relaxed crystal is itself among the listed phases, one from the Materials Project.", "In a wide-gap oxide of Ti, V, Nb, Ta, Mo or W, the gap in r²SCAN is typically 0 to 15% below the measured edge of absorption, by our tests."], "structure": {"cell": {"a": 5.043, "b": 5.09, "c": 5.278, "beta": 99.14}, "sites": [["Hf", "2a", 0.2181, 0, 0.0359], ["Ta", "2a", 0.2123, 0.5919, 0.5368], ["O", "2a", 0.0537, 0.292, 0.7713], ["O", "2a", 0.4258, 0.6969, 0.8948], ["O", "2a", 0.4415, 0.844, 0.3979], ["N", "2a", 0.0519, 0.3045, 0.2906]], "relaxed_in": "r²SCAN", "before_relaxation": {"source": "a calculated one from the Materials Project", "space_group": "P2_1", "cell": {"a": 5.072, "b": 5.129, "c": 5.305, "beta": 99.25}, "sites": [["Hf", "2a", 0.2181, 0, 0.0367], ["Ta", "2a", 0.212, 0.593, 0.5374], ["O", "2a", 0.0539, 0.2915, 0.7712], ["O", "2a", 0.4244, 0.6946, 0.899], ["O", "2a", 0.4394, 0.8497, 0.4003], ["N", "2a", 0.0523, 0.3052, 0.2884]]}}, "values": {"formation_energy_eV_per_atom": -2.939, "energy_above_hull_meV_per_atom": 52, "cohesive_energy_eV_per_atom": 7.54, "band_gap_eV": 3.33, "gap_is_direct": false, "least_direct_gap_eV": 3.39, "density_g_per_cm3": 10.46, "volume_Å3_per_atom": 11.15, "magnetic_order": "none", "formation_energy_with_spin_orbit_eV_per_atom": -2.933, "band_gap_with_spin_orbit_eV": 3.3, "least_direct_gap_with_spin_orbit_eV": 3.35, "dimensions_of_bonding": 3, "is_polar": true, "nearest_neighbours_Å": {"Ta–O": 1.95, "Hf–O": 2.04, "Ta–N": 2.04}, "neighbours": {"Hf": "5 O at 2.04 to 2.21 Å and 2 N at 2.25 and 2.30 Å", "Ta": "5 O at 1.95 to 2.19 Å and 2 N at 2.04 Å", "O1": "2 Hf at 2.12 Å and 2 Ta at 2.19 Å", "O2": "2 Hf at 2.04 and 2.07 Å and 1 Ta at 2.09 Å", "O3": "2 Ta at 1.95 and 2.14 Å and 1 Hf at 2.21 Å", "N": "2 Ta at 2.04 Å (109° apart) and 2 Hf at 2.25 and 2.30 Å"}, "shortest_distances_of_other_pairs_Å": {"Ta–Ta": 3.31, "Hf–Hf": 3.35, "Hf–Ta": 3.35}, "lowest_mixture_of_other_formulas": [{"formula": "HfO2", "space_group": "P2_1/c", "share_of_atoms": 0.5, "formation_energy_eV_per_atom": -3.802, "structure_is_from": "the Materials Project"}, {"formula": "TaON", "space_group": "P2_1/c", "share_of_atoms": 0.5, "formation_energy_eV_per_atom": -2.179, "structure_is_from": "the Materials Project"}], "energy_above_that_mixture_meV_per_atom": 52}, "measured": ["Measured on Ta0.5Hf0.5N0.5O1.5 (alloy, P21/c): band gap 2.27 eV (diffuse reflectance).", "Measured on Ta0.5Hf0.5N0.5O1.5 (alloy, P21/c): smallest direct gap 2.66 eV (diffuse reflectance)."], "notes_on_the_results": {"notes": ["Through its 5 O and 2 N, Hf shares edges with 2 Hf and 5 Ta, and corners with 2 Hf and 2 Ta. Through its 5 O and 2 N, Ta shares edges with 5 Hf and 2 Ta, and corners with 2 Hf and 2 Ta.", "Learned potentials relaxed some other structures of this formula and put them higher, and DFT didn't calculate them. The nearest is in space group Pmm2, and is estimated to lie about 115 meV per atom higher.", "No moments survive from a start with parallel spins.", "The band gap is indirect, from a point near k = (0.31, 0, 0.15) to the zone-boundary point k = (0.5, 0, 0). At their nearest, the two edges' k-points lie 0.27 Å⁻¹ apart. The least direct gap lies at a point near k = (0.45, 0, 0.05). Here k is in the reciprocal axes of the conventional cell."]}, "run_times": {"relaxation_and_ground_state": ["The learned potential PET-MAD, first guess at the structure, which DFT may not use (12 atoms): 11 s on 4 vCPUs (Intel Xeon).", "r²SCAN single point, 3 runs (12 atoms): from 9 s (48 k-points) to 35 s (280 k-points) on 4 vCPUs, summing to 62 s.", "r²SCAN relaxation (12 atoms, 72 k-points, 6 steps): 32 s on 4 vCPUs (Intel Xeon).", "r²SCAN single point with band energies, 3 runs (12 atoms, 72 k-points): from 17 s (bands at 15 k-points) to 36 s (bands at 121 k-points) on 4 vCPUs (Intel Xeon), summing to 72 s.", "r²SCAN+SOC single point with band energies (12 atoms, 48 k-points, bands at 16 k-points): 11 s on 16 vCPUs (AMD EPYC).", "Together these used 15 vCPU-minutes."]}}